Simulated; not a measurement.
{"formula": "BaCuSF", "space_group": "P4/nmm", "property": "relaxed structure and ground state", "method": {"name": "HSEsol", "program": "dft", "in_general": "The crystal is relaxed with density functional theory in a plane-wave PAW code, using HSEsol, a hybrid of PBEsol with a quarter of exact exchange at short range, with spin. DFT starts from a learned potential's guess (PET-MAD or PET-OMat) where that lies near the starting structure, and from the starting structure too where the guess goes far. A few collinear magnetic orders are tried wherever a moment survives, and the relaxation keeps the starting symmetry unless such an order lowers it. All this is at 0 K, for perfectly ordered crystals, without zero-point energy, spin–orbit coupling, a Hubbard U or long-range dispersion forces. Here r²SCAN relaxes each crystal first and searches its magnetic orders. HSEsol then relaxes it again on a coarser k-mesh, and its energy is corrected to the usual mesh by the change that r²SCAN shows between the two. In HSE06, where we tested it, that leaves an error of about 2 meV per atom in an insulator, and up to 20 in a metal. Where both functionals give a crystal no moments and a gap of over 0.15 eV, and r²SCAN shows that the coarser mesh displaces its structure, that is corrected in the same way.", "caveats": ["HSEsol keeps HSE06's screening length, which HSE06's authors chose partly by its agreement with 13 solids' measured band gaps, and this crystal may have been among them."]}, "values": {"volume_Å3_per_atom": 18.43, "density_g_per_cm3": 5.68, "formation_energy_eV_per_atom": -2.278, "band_gap_eV": 2.68, "least_direct_gap_eV": 2.68, "magnetic_order": "none"}, "structure": {"origin_choice": 2, "cell": {"a": 4.061, "c": 8.938}, "sites": [["Ba", "2c", 0.25, 0.25, 0.3212], ["Cu", "2a", 0.75, 0.25, 0], ["S", "2c", 0.25, 0.25, 0.8545], ["F", "2b", 0.75, 0.25, 0.5]], "relaxed_in": "HSEsol", "starting_structure": "a calculated one from the Materials Project", "before_relaxation": {"space_group": "P4/nmm", "origin_choice": 2, "cell": {"a": 4.13, "c": 9.106}, "sites": [["Ba", "2c", 0.25, 0.25, 0.3199], ["Cu", "2a", 0.75, 0.25, 0], ["S", "2c", 0.25, 0.25, 0.8565], ["F", "2b", 0.75, 0.25, 0.5]]}}, "notes_on_the_results": {"notes": ["Relaxed BaCuSF: space group P4/nmm, 8 atoms in the primitive cell, 18.43 Å³ per atom, 5.68 g/cm³", "Neighbours: Ba has 4 F at 2.58 Å and 4 S at 3.27 Å [BaF₄S₄ square antiprism]. Cu has 4 S at 2.41 Å and 4 Cu at 2.87 Å [CuS₄ tetrahedron, angles 107 to 115°]. S has 4 Cu at 2.41 Å and 4 Ba at 3.27 Å. F has 4 Ba at 2.58 Å. The shortest Ba–Cu distance is 3.52 Å.", "Formation energy: −2.278 eV per atom, from bcc Ba (space group Im-3m), fcc Cu (space group Fm-3m), orthorhombic S₈ (space group Fddd) and F₂ molecules.", "Magnetism: no moments.", "r²SCAN had relaxed the crystal to 18.99 Å³ per atom.", "Band gap (HSEsol): 2.68 eV, direct, at Γ. On this structure r²SCAN's gap is 1.87 eV, and direct."]}, "run_times": {"this_calculation": ["r²SCAN single point, 4 runs (8 atoms): from 4 s (36 k-points) to 9 s (64 k-points, spin-polarised) on 4 vCPUs, summing to 26 s.", "r²SCAN relaxation (8 atoms, 64 k-points, 5 steps): 10 s on 4 vCPUs (Intel Xeon 6975P-C).", "HSEsol relaxation (8 atoms, 36 k-points, 7 steps): 95 s on 16 vCPUs (Intel Xeon).", "r²SCAN single point with band energies, 2 runs (8 atoms, 64 k-points): 4 s (bands at 3 k-points) and 8 s (bands at 63 k-points) on 4 vCPUs (AMD EPYC).", "HSEsol single point (8 atoms, 64 k-points): 23 s on 16 vCPUs (Intel Xeon).", "Together these used 35 vCPU-minutes."]}}